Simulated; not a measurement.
{"formula": "FrCuNiF6", "space_group": "Imma", "property": "magnetic ordering temperature, exchange couplings and magnons", "method": {"name": "r²SCAN linear response, with a classical Monte Carlo", "program": "The DFT code and UppASD 6.0.2", "known_error": "For each of ten metals of 3d elements in our tests, it gave too high an ordering temperature, by a factor of up to two, and for SrFeO₃ by four."}, "notes": ["The spins are turned slightly, with all the electrons free to relax, and the energy is mapped on E = −Σ J e·e over pairs of unit vectors, so a positive J favours parallel spins.", "The response is on a k-mesh of 343 points, with 192 empty bands and a smearing of 0.1 eV.", "The response leaves out the U with which the crystal was relaxed.", "The Curie–Weiss temperature is much rougher than an ordering temperature, and can have the wrong sign where couplings compete.", "An element's sites are numbered as they come in the structure.", "The values leave out spin–orbit coupling.", "The remaining notes are on the crystal's structure and ground state.", "Nearly all the compounds of Fr from which the hull is built are copies of like elements' compounds, so a missing competing phase is likelier than usual.", "r²SCAN+U can choose the wrong magnetic order, or give one to a crystal that really has none."], "caution": "Some of these results are doubtful; see the notes after them.", "values": {"curie_temperature_K": null}, "structure": {"cell": {"a": 7.246, "b": 7.199, "c": 10.295}, "sites": [["Fr", "4e", 0, 0.25, 0.6232], ["Cu", "4a", 0, 0, 0], ["Ni", "4c", 0.25, 0.25, 0.25], ["F", "4e", 0, 0.25, 0.3214], ["F", "4e", 0, 0.25, 0.9343], ["F", "16j", 0.1862, 0.0538, 0.123]], "relaxed_in": "r²SCAN+U (U = 2.4 eV on Ni)", "starting_structure": "a guess, made by putting other elements into another crystal's structure, with its cell estimated from like compounds, by learned potentials and a fit to DFT's volumes"}, "ground_state": {"method": "r²SCAN+U", "program": "dft", "energy_above_hull_meV_per_atom": 0, "magnetic_order": "ferrimagnetic"}, "notes_on_the_results": {"notes": ["This response gave KCuF₃ over four times its measured temperature, so for a fluoride with spins on Cu none of the figures below is given as a value.", "An oxide or a halide without a gap is often a false metal, whose couplings can be far from the real crystal's.", "In this calculation it is a metal. Its spins are Cu 1.66 and Ni 1.96 μB, with what they induce around them. The moment on F2 (0.17 μB) counts as induced, and not as a spin.", "The chief couplings in meV, each with the first atom's number of such neighbours and how their spins lie: Cu–Cu −2.4 (2 at 3.60 Å, parallel); Ni–Ni +3.3 (2 at 3.62 Å, parallel); Cu–Ni −19.6 (4 at 3.63 Å, opposed).", "All of one atom's couplings add up to: Cu +74.0, Ni +91.6 meV. In such a sum each counts as positive where it favours this order. The model fades them out between 7 and 14 Å, and each sum is of the faded ones, though the chief couplings are given whole. In the model, parallel spins lie 80 meV per spin above this order, with the structure held.", "In the model this order is stable against every small turn, so no spiral, canting or other order lies lower.", "In a classical Monte Carlo (UppASD) it orders at 207 K, against 322 K in mean field. The Curie–Weiss temperature is −291 K. In a ferrimagnet the Curie–Weiss temperature describes only the susceptibility far above the transition, and says little about the transition itself.", "Magnons, by UppASD's linear spin-wave theory without anisotropy: their band is 102 meV wide, and the long waves' energy doesn't go as the square of their wavevector, so no stiffness is given for them. The higher magnons would be broadened by the electrons' spin flips.", "The remaining notes are on the crystal's structure and ground state.", "The crystal comes out as a metal with its U, which suits insulators: a U favours moments, and an order of charges or orbitals that would open a gap can be missed."]}, "run_times": {"this_property": ["r²SCAN single point (18 atoms, 72 k-points, spin-polarised, light settings): 43 s on 4 vCPUs (Intel Xeon).", "r²SCAN single point with exchange couplings (18 atoms, 7×7×7 k-mesh, spin-polarised): 48 min on 16 vCPUs (Intel Xeon).", "UppASD, classical Heisenberg Monte Carlo temperature scan with the model's ground state and spin waves (4 spins and 340 couplings per cell, supercells of some thousands of spins): 40 s on 16 vCPUs (AMD EPYC).", "Together these used 13 vCPU-hours."]}}